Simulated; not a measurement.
{"formula": "Cu2GaS3", "space_group": "Cc", "property": "plasma frequency and Fermi velocity", "method": {"name": "r²SCAN", "program": "The DFT code and BoltzTraP2 26.3.1", "known_error": "In our tests on 28 metals, its plasma frequencies missed the measured ones by 13% in the median and were mostly too high, most of all in the magnets Fe and FeSn, at 1.7 and 2.6 times the measured."}, "notes": ["BoltzTraP2 interpolated the bands from 282 irreducible k-points. The sums over the Fermi surface are at 300 K, without spin–orbit coupling. The plasma frequency is Drude's, unscreened. All electrons are taken to have one mean free path λ, which isn't calculated. Correlations that make electrons heavier are left out."], "values": {"plasma_frequency_eV": 2.69, "rms_fermi_velocity_1e5_m_per_s": 3.19, "resistivity_times_mean_free_path_1e-16_ohm_m2": 23.4, "lowest_plasma_frequency_eV": 2.29, "highest_plasma_frequency_eV": 3.12, "resistivity_times_mean_free_path_along_best_axis_1e-16_ohm_m2": 17.4, "resistivity_times_mean_free_path_along_worst_axis_1e-16_ohm_m2": 32.6}, "structure": {"cell": {"a": 6.464, "b": 11.183, "c": 6.404, "beta": 109.46}, "sites": [["Cu", "4a", 0, 0.0832, 0], ["Cu", "4a", 0.0108, 0.2489, 0.5015], ["Ga", "4a", 0.0152, 0.4138, 0.0103], ["S", "4a", 0.3803, 0.0837, 0.127], ["S", "4a", 0.3818, 0.2517, 0.6279], ["S", "4a", 0.3872, 0.416, 0.1275]], "relaxed_in": "r²SCAN", "starting_structure": "a calculated one from the Alexandria database"}, "ground_state": {"method": "r²SCAN", "program": "dft", "energy_above_hull_meV_per_atom": 0, "magnetic_order": "none"}, "notes_on_the_results": {"notes": ["The plasma frequency is 3.12 eV along c, 2.60 normal to the bc plane and 2.29 along b, with a root mean square of 2.69. On their own k-mesh, these sums have 0.49 states per eV and atom at the Fermi level.", "The resistivity times λ is 17.4 × 10⁻¹⁶ Ω m² along c, 25.0 normal to the bc plane and 32.6 along b, with a harmonic mean of 23.4."]}, "run_times": {"this_property": ["r²SCAN single point with band energies, 3 runs (12 atoms, 6×6×6 k-mesh): from 29 s (bands at 320 k-points) to 35 s (bands at 282 k-points) on 16 vCPUs (AMD EPYC), summing to 94 s.", "BoltzTraP2, band interpolation and Boltzmann transport, 2 runs (12 atoms, 5 bands): 3 s (116 irreducible k-points) and 3 s (282 irreducible k-points) on 4 vCPUs (Intel Xeon).", "Together these used 25 vCPU-minutes."]}}